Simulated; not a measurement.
{"formula": "KCl", "space_group": "Pm-3m", "property": "infrared spectrum", "method": {"name": "r²SCAN+rVV10, from the harmonic vibrations at Γ and the Born charges, with the response to a field in r²SCAN", "program": "dft", "known_error": "In our tests of r²SCAN on 200 measured infrared and Raman lines of 41 crystals, half of the frequencies were within 1.6% and nine in ten within 7%, soft ones worst, but no intensity was compared with a measurement."}, "notes": ["By symmetry, the optical modes are T1u, seen in infrared spectra alone.", "The lines are at their harmonic, transverse frequencies. Stability away from Γ wasn't calculated. Intensities are areas, averaged over directions and for a mole of the formula as it's written. A relative one has the largest as 100. Only the main shares of the kinetic energy are given.", "The remaining notes are on the crystal's structure and ground state.", "A real form can lie above another if it is made at high pressure or temperature. DFT can also misrank two forms, as r²SCAN puts rutile above anatase, and hcp Co above bcc.", "The gap of a halide in r²SCAN+rVV10 is typically 25 to 35% too narrow, by our tests."], "values": {"infrared_active_lines": 1, "strongest_line_cm-1": 132, "its_intensity_km_per_mol": 216, "total_intensity_km_per_mol": 216, "highest_polar_longitudinal_frequency_cm-1": 212, "lines": [{"frequency_cm-1": 132, "symmetry": "T1u", "relative_intensity": 100, "raman_active": false, "kinetic_energy": "Cl 52%, K 48%"}]}, "measured": ["Measured on KCl (NaCl structure, Fm-3m): zone-centre LO phonon 203 cm⁻¹ (298 K, IR reflectivity analysis).", "Measured on KCl (Fm-3m): zone-centre LO phonon 214 cm⁻¹ (infrared reflectivity oscillator fit).", "Measured on KCl (Fm-3m): zone-centre LO phonon 212 cm⁻¹ (derived from TO frequency and measured dielectric constants, Lyddane-Sachs-Teller relation)."], "structure": {"cell": {"a": 3.733}, "sites": [["K", "1a", 0, 0, 0], ["Cl", "1b", 0.5, 0.5, 0.5]], "relaxed_in": "r²SCAN+rVV10", "starting_structure": "a calculated one from the Materials Project"}, "ground_state": {"method": "r²SCAN+rVV10", "program": "dft", "energy_above_hull_meV_per_atom": 30, "magnetic_order": "none"}, "notes_on_the_results": {"notes": ["The Born charges, as means over directions and each element's atoms, are 1.17 for K and −1.17 for Cl. A flat surface's strongest phonon polariton, at which the permittivity is −1, lies at 193 cm⁻¹.", "The remaining notes are on the crystal's structure and ground state.", "The crystal lies 30 meV per atom above another structure of this formula, a measured one (COD 9003112) in space group Fm-3m."]}, "run_times": {"this_property": ["r²SCAN+rVV10 finite-difference Γ-point phonons with their ground state (2 atoms, 256 k-points): 13 s on 4 vCPUs (Intel Xeon).", "r²SCAN DFPT permittivity and Born charges with their ground state (2 atoms, 256 k-points, further k-points of its own for the field's response): 10 s on 4 vCPUs (Intel Xeon).", "Together these used 92 vCPU-seconds."]}}